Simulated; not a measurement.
{"formula": "CaZrIrO6", "space_group": "P-31c", "property": "magnetic ordering temperature, exchange couplings and magnons", "method": {"name": "r²SCAN linear response, with a classical Monte Carlo", "program": "The DFT code and UppASD 6.0.2", "known_error": "On insulators it came within a fifth of the measured ordering temperature for 10 of 16 in our first test, but within a quarter for only 3 of 11 in a second, where it gave 0.5 to 5 times the measured one."}, "notes": ["These values belong to the calculated collinear order, which may well not be the real one, and another order would have others.", "The spins are turned slightly, with all the electrons free to relax, and the energy is mapped on E = −Σ J e·e over pairs of unit vectors, so a positive J favours parallel spins.", "The response is on a k-mesh of 72 points, with 372 empty bands and a smearing of 0.05 eV.", "The model leaves out anisotropy, which can hold a collinear order against a small gain.", "The Curie–Weiss temperature is much rougher than an ordering temperature, and can have the wrong sign where couplings compete.", "A coupling's neighbours are the number of such pairs that an atom of its first site has, on average.", "With the same couplings, quantum spins S would have mean-field and Curie–Weiss temperatures (S + 1)/S times as large as these classical ones.", "The values leave out spin–orbit coupling.", "The remaining notes are on the crystal's structure and ground state.", "With spin–orbit coupling a gap in r²SCAN is usually too narrow, so it needn't be nearer the real one than the gap without.", "The magnetic orders were compared without spin–orbit coupling, which is strong on Ir, and can change which is lowest.", "r²SCAN can choose the wrong magnetic order, or give one to a crystal that really has none."], "caution": "Some of these results are doubtful; see the notes after them.", "values": {"neel_temperature_K": null, "mean_field_temperature_K": null, "curie_weiss_temperature_K": -170, "model_keeps_the_order": false, "magnon_bandwidth_meV": null, "mean_spins_with_what_they_induce_μB": {"Ir": 2.87}, "chief_couplings": [{"pair": "Ir–Ir", "distance_Å": 5.32, "neighbours": 6, "spins": "67% opposed", "J_meV": -5.07}, {"pair": "Ir–Ir", "distance_Å": 5.8, "neighbours": 6, "spins": "67% opposed", "J_meV": -1.95}, {"pair": "Ir–Ir", "distance_Å": 7.88, "neighbours": 6, "spins": "parallel", "J_meV": -0.18}]}, "structure": {"cell": {"a": 5.322, "c": 9.85}, "sites": [["Ca", "2b", 0, 0, 0], ["Zr", "2c", "1/3", "2/3", 0.25], ["Ir", "2d", "2/3", "1/3", 0.25], ["O", "12i", 0.0233, 0.3744, 0.6409]], "relaxed_in": "r²SCAN", "starting_structure": "a calculated one from the Alexandria database"}, "ground_state": {"method": "r²SCAN", "program": "dft", "energy_above_hull_meV_per_atom": 75, "magnetic_order": "antiferromagnetic", "kind_of_order_is_decided_in_this_method": false}, "notes_on_the_results": {"notes": ["In this calculation it is an insulator. The moment on O (0.18 μB) counts as induced, and not as a spin.", "All of one atom's couplings add up to: Ir +12.9 meV. In such a sum each counts as positive where it favours this order. The model fades them out between 7 and 14 Å, and each sum is of the faded ones, though the chief couplings are given whole. In the model, parallel spins lie 28 meV per spin above this order, with the structure held.", "Cooled in UppASD, the model ends in a spiral or canted state, 1.2 meV per spin below this order. That gain is 15.3% of the cooled state's energy. In that state the Ir–Ir pairs at 5.32 Å that are parallel in this order have a mean cosine of −0.81, and the Ir–Ir pairs at 5.32 Å that are opposed in this order have a mean cosine of −0.31.", "In a classical Monte Carlo (UppASD) the cooled state orders at 19 K, against 59 K in mean field. Since that state isn't the collinear order that was calculated, neither of its temperatures is given as a value. Couplings from small turns may not hold so far from the calculated order, so they suggest only that turning some spins would lower it.", "In our tests this response put near neighbours' couplings up to about 4 meV too far in favour of the order that it started from. With couplings as weak as these, that can decide whether the order is stable, and raise its temperature and its magnons' energies and speeds.", "The remaining notes are on the crystal's structure and ground state.", "The magnetic order is undecided, since the states that were compared may fill their orbitals differently.", "The ground state's band edges weren't searched for again with spin–orbit coupling, so its gap with that may be too wide.", "Without a U, the gap in r²SCAN of a compound with moments on an open d shell can be several times too narrow."]}, "run_times": {"this_property": ["r²SCAN single point (36 atoms, 45 k-points, spin-polarised, light settings): 8 s on 16 vCPUs (AMD EPYC).", "r²SCAN single point with exchange couplings (36 atoms, 72 k-points, spin-polarised): 19 min on 16 vCPUs (AMD EPYC).", "UppASD, classical Heisenberg Monte Carlo temperature scan with the model's ground state (4 spins and 172 couplings per cell, supercells of some thousands of spins): 32 s on 16 vCPUs (AMD EPYC).", "Together these used 5.1 vCPU-hours."]}}